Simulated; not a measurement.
{"formula": "BaCu(CO3)2", "space_group": "P-1", "property": "magnetic ordering temperature, exchange couplings and magnons", "method": {"name": "r²SCAN+U (U = 3 eV on Cu) fit to collinear orders' energies, with a classical Monte Carlo", "program": "The DFT code and UppASD 6.0.2", "known_error": "Our tests had too few crystals with such spins to give its error."}, "notes": ["The couplings are from the energies of collinear orders, with the relaxed crystal held. 17 runs were made, in cells of up to 40 atoms. The k-meshes have 24 to 36 points.", "The magnons are from linear spin-wave theory without anisotropy.", "Without a U, this fit gave KCuF₃ five times its measured temperature, so with spins on Cu its temperatures may be far too high.", "The Curie–Weiss temperature is much rougher than an ordering temperature, and can have the wrong sign where couplings compete.", "A coupling's neighbours are the number of such pairs that an atom of its first site has, on average.", "With the same couplings, quantum spins S would have mean-field and Curie–Weiss temperatures (S + 1)/S times as large as these classical ones.", "With a U the couplings and magnons may still be too strong. Classical spins order too low, which can hide that in the temperature.", "The remaining notes are on the crystal's structure and ground state.", "In our tests on ten oxides and oxychlorides of divalent Cu, the gap in r²SCAN with a U missed measured ones by 0.4 eV on average, and was from 1.0 too narrow to 0.4 too wide.", "r²SCAN+U can choose the wrong magnetic order, or give one to a crystal that really has none.", "With a U, an order of the d orbitals can distort a crystal far more than it really does."], "structure": {"cell": {"a": 4.726, "b": 5.168, "c": 6.311, "alpha": 71.04, "beta": 69.44, "gamma": 66.12}, "sites": [["Ba", "1a", 0, 0, 0], ["Cu", "1h", 0.5, 0.5, 0.5], ["C", "2i", 0.1793, 0.3177, 0.2784], ["O", "2i", 0.1101, 0.608, 0.7439], ["O", "2i", 0.2548, 0.5183, 0.3034], ["O", "2i", 0.3744, 0.0687, 0.2575]], "relaxed_in": "r²SCAN+U (U = 3 eV on Cu)", "starting_structure": "a calculated one from the Alexandria database"}, "values": {"neel_temperature_K": 3.8, "mean_field_temperature_K": 8.8, "curie_weiss_temperature_K": -6.9, "model_keeps_the_order": true, "magnon_bandwidth_meV": 5.1, "fastest_magnon_speed_km_per_s": 2.9, "slowest_magnon_speed_km_per_s": 0.54, "mean_spins_with_what_they_induce_μB": {"Cu": 1.0}, "chief_couplings": [{"pair": "Cu–Cu", "distance_Å": 4.73, "neighbours": 2, "spins": "opposed", "J_meV": -0.97}, {"pair": "Cu–Cu", "distance_Å": 5.17, "neighbours": 2, "spins": "opposed", "J_meV": -0.02}, {"pair": "Cu–Cu", "distance_Å": 5.41, "neighbours": 2, "spins": "parallel", "J_meV": 0.13}, {"pair": "Cu–Cu", "distance_Å": 6.42, "neighbours": 2, "spins": "opposed", "J_meV": -0.02}]}, "ground_state": {"method": "r²SCAN+U", "program": "dft", "energy_above_hull_meV_per_atom": 23, "magnetic_order": "antiferromagnetic"}, "notes_on_the_results": {"notes": ["They are fitted to E = −Σ J e·e over pairs of unit vectors, so a positive J favours parallel spins. There are 7 couplings, out to 8.2 Å, which take in those of longer bonds. Of the couplings, 3 are too small to tell from none, and taken as none. The fit misses the energies by 0.01 meV per spin, where those energies span 2.2 meV per spin.", "All of one atom's couplings add up to: Cu +2.28 meV. In such a sum each counts as positive where it favours this order. In the model, parallel spins lie 2.0 meV per spin above this order, with the structure held.", "In the model this order is stable against every small turn, so no spiral, canting or other order lies lower.", "The remaining notes are on the crystal's structure and ground state.", "The crystal's relaxation began in space group R-3 with 10 atoms in the primitive cell, and didn't keep that symmetry."]}, "run_times": {"this_property": ["r²SCAN+U single point, 17 runs (spin-polarised): from 10 s (20 atoms, 36 k-points) to 27 s (40 atoms, 3×3×3 k-mesh) on 16 vCPUs (AMD EPYC), summing to 5.4 min.", "UppASD, classical Heisenberg Monte Carlo temperature scan with the model's ground state and spin waves (2 spins and 8 couplings per cell, supercells of some thousands of spins): 28 s on 16 vCPUs (AMD EPYC).", "Together these used 93 vCPU-minutes."]}}